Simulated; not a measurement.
{"formula": "C14H14MnN2O5S2", "space_group": "C2/c", "property": "lattice thermal conductivity", "of": {"temperature_K": 300}, "method": {"name": "the phonons' Boltzmann equation with three-phonon, four-phonon and isotope scattering but none by spins, and wave-like tunnelling between branches, on forces from r²SCAN+rVV10", "program": "The DFT code, phono3py 4.13 and FourPhonon 1.3, with our own scripts for the force constants", "known_error": "In our tests near 300 K, some in PBEsol, crystals that were too anharmonic for this method or had imaginary modes came out at 0.3 to 4 times the measured value."}, "notes": ["The forces are those of the ferromagnetic state that was calculated, at 0 K. Heat that the spins carry is left out, and so is their scattering of phonons. That scattering would lower the lattice's part, above all where the spins are disordered. In our test at 300 K, MnF₂, MnO and MnTe, and NiO and Fe₂O₃ with a U, came out at 0.7 to 1.4 times their measured conductivities, but Cr₂O₃ at 3.4 times.", "Wavevectors q are in the reciprocal axes of the conventional cell.", "The remaining notes are on the crystal's structure and ground state.", "Without a U, the gap in r²SCAN+rVV10 of a compound with moments on an open d shell can be several times too narrow.", "r²SCAN+rVV10 can choose the wrong magnetic order, or give one to a crystal that really has none."], "caution": "Some of these results are doubtful; see the notes after them.", "values": {"conductivity_W_per_m_K": null}, "structure": {"cell": {"a": 15.68, "b": 6.307, "c": 15.436, "beta": 93.2}, "sites": [["N", "8f", 0.1342, 0.0135, 0.3078], ["H", "8f", 0.0159, 0.4724, 0.2039], ["H", "8f", 0.0323, 0.2094, 0.4733], ["H", "8f", 0.1365, 0.1146, 0.4982], ["H", "8f", 0.1277, 0.305, 0.837], ["H", "8f", 0.1547, 0.3298, 0.2838], ["H", "8f", 0.2086, 0.1482, 0.6321], ["H", "8f", 0.2341, 0.1844, 0.077], ["Mn", "4e", 0, 0.0274, 0.25], ["C", "8f", 0.0557, 0.1322, 0.6066], ["C", "8f", 0.0862, 0.2162, 0.5216], ["C", "8f", 0.1666, 0.8365, 0.3452], ["C", "8f", 0.1813, 0.1902, 0.3162], ["C", "8f", 0.2098, 0.4808, 0.5935], ["C", "8f", 0.2433, 0.1686, 0.8936], ["C", "8f", 0.2417, 0.2986, 0.6358], ["O", "4e", 0, 0.3764, 0.25], ["O", "8f", 0.0277, 0.257, 0.662], ["O", "8f", 0.0582, 0.0654, 0.1181], ["S", "8f", 0.1184, 0.4888, 0.5244]], "relaxed_in": "r²SCAN+rVV10", "starting_structure": "a measured one from the Crystallography Open Database"}, "ground_state": {"method": "r²SCAN+rVV10", "program": "dft", "energy_above_hull_meV_per_atom": 196, "magnetic_order": "ferromagnetic", "kind_of_order_is_decided_in_this_method": false}, "notes_on_the_results": {"notes": ["The conductivity isn't settled, since the calculation gives its phonons a mean width of 16.8% of their frequencies, counting none as over 100%, which is too wide for the method, whose limit is 8%. That width may be the method's error, since the crystal has stiff bonds, with phonons up to 3540 cm⁻¹, and where such bonds swing, as in a molecular ion, this method can overstate four-phonon scattering. Without four-phonon scattering, whose calculated rates are unsure once they are so high, the mean width would be 3.3%. The fitted force constants give no imaginary phonon.", "Much of the heat would pass by tunnelling between modes, which this method overestimates in a crystal of weakly bound layers, chains or molecules. The solution itself came to 1.58 W/(m K), as a mean over directions. That and the figures below may be far off, and count as no values. In our tests, crystals that were too anharmonic mostly came out at 0.4 to 0.9 times their measured conductivities, but CuI at 4 times. The force constants were fitted to the forces in 70 randomly displaced supercells, with Born charges found by perturbation theory with PBEsol+U, on the crystal as relaxed in that, with a U of 3.9 eV on Mn.", "By direction, the solution came to 1.41 W/(m K) along a, 2.27 along b and 1.02 along c, and its principal values are 0.90, 1.56 and 2.27. The lowest lies 25° from c. The lowest isn't settled, since much of it is tunnelling between modes, which this method overestimates across weakly bound layers or chains.", "The heat capacity is 1.72 MJ/(m³ K). In displacements as large as classical thermal motion's, the cubic forces are 13% of the harmonic ones. The strongest bonds set that figure, which says little of a loosely held atom. Over all the modes, most of which carry little heat, the phonons' widths are on average 16.8% of their frequencies, and would be 3.3% without four-phonon scattering. Four-phonon collisions make 38% of the scattering of those that carry the heat.", "Half of the heat is carried by phonons below 31 cm⁻¹, and nine tenths below 91, in a spectrum that reaches 3540 and whose widest gap runs from 1664 to 3006. Half is carried by free paths of over 5.1 nm, in modes that hold 0.58% of the heat capacity. Half is carried by phonons that are faster than 2.0 km/s, and half by those that live longer than 2.6 ps. These medians follow whichever modes still carry the heat, so more scattering can raise them.", "By frequency, in steps of 20 cm⁻¹ from zero, the shares of the heat are 28, 34, 20, 6, 3, 1, 1, 1 and 2%, with 4% above 180. By branch, counted from the lowest at each wavevector, the first 6 carry 30, 17, 11, 7, 8 and 6%, and the other 222 together 20%.", "These are the 8 modes with the largest shares of the heat on this mesh of 90 wavevectors, each with its number of equivalent wavevectors, its frequency, speed and lifetime, and their joint share: branch 1 at q = (1/3, 0, −1/3), ×2, 17 cm⁻¹, 3.5 km/s, 8.0 ps, 6.9%; branch 1 at q = (0, 0, 1/3), ×2, 15 cm⁻¹, 2.0 km/s, 19 ps, 6.0%; branch 3 at q = (0, 0, 1/3), ×2, 25 cm⁻¹, 3.3 km/s, 6.8 ps, 5.7%; branch 1 at q = (1/3, 0, 1/3), ×2, 17 cm⁻¹, 2.2 km/s, 11 ps, 3.3%; branch 1 at q = (0, 1/5, 0), ×2, 15 cm⁻¹, 1.6 km/s, 11 ps, 3.1%; branch 1 at q = (1/3, 1/5, −1/3), ×4, 23 cm⁻¹, 2.6 km/s, 3.1 ps, 3.1%; branch 2 at q = (0, 0, 1/3), ×2, 20 cm⁻¹, 2.4 km/s, 6.5 ps, 3.0%; branch 2 at q = (1/3, 0, 0), ×2, 15 cm⁻¹, 2.7 km/s, 5.3 ps, 2.7%. The modes nearest Γ also stand for the longer waves that the mesh misses, so their shares, and those of the lowest frequencies, depend on the mesh. The four-phonon rates are sampled at random, so the lifetime and share of a mode that is scattered mostly that way can be far off.", "It would be 18% higher without four-phonon scattering, the same with one isotope of each element, and the same by relaxation times. Tunnelling between modes gives 84% of it, or 1.3 W/(m K), which is left out of the shares of the heat above. Our own correction for the longest sound waves, which phono3py's mesh samples poorly, gives 3% of the conductivity. In grains of 100 nm, whose walls scatter every phonon, it is 1.55 W/(m K), or 98% as much. That includes 1.3 W/(m K) of tunnelling, which was calculated again with the walls' scattering added to the modes' widths. Of the heat in those grains, tunnelling aside, half is carried below 34 cm⁻¹ and nine tenths below 99, and the lowest three branches carry 55%. Tunnelling isn't calculated again for the mean values without four-phonon scattering and with one isotope of each element, but is held at 1.3 W/(m K).", "By the fitted force constants, the lowest optical mode at Γ is 43 cm⁻¹, moving the atoms mostly along b, with 46% of its kinetic energy on C, 32% on S and 11% on O; and the lowest mode of the waves that double the cell, at q = (0, 0, 1/2), is 21 cm⁻¹, moving the atoms mostly along b, with 41% of its kinetic energy on C, 20% on O, 15% on S and 14% on Mn. Under 40 cm⁻¹ the fit can be off by tens of cm⁻¹, and can hide a weak instability. A mode can be low because its atoms are heavy, so these shares needn't show which atom is held most loosely.", "At 300 K its phonons are strongly damped. Heat then also shifts their frequencies, which is left out, and can change the value by a third or more. The widths and the four-phonon share may be too high, and the conductivity too low, since the crystal has stiff bonds, with phonons up to 3540 cm⁻¹, and where such bonds swing, as in a molecular ion, this method can overstate four-phonon scattering. Hydrogen's zero-point motion is large, and its effect on the force constants is left out. In our test, r²SCAN gave LiH 1.5 times its measured conductivity, and NaH 3 times a pressed pellet's.", "In its harmonic spectrum, by frozen waves, a mode at Γ or on the zone's boundary is too soft, beside the calculation's noise, to be sure of its frequency or that it's real.", "The remaining notes are on the crystal's structure and ground state.", "The magnetic order is undecided, since the lowest states are too close to rank with confidence.", "The gap depends on the order: in r²SCAN+rVV10 and on the same k-points, another state, with opposed spins and no net moment, has a gap that is 0.06 eV wider."]}, "run_times": {"this_property": ["Drawing of randomly displaced supercells: 21 s on 4 vCPUs (Intel Xeon).", "r²SCAN+rVV10 single point, 74 runs (spin-polarised): from 26 s (228 atoms, 2 k-points) to 5.1 min (380 atoms, 4 k-points) on 16 vCPUs (Intel Xeon), summing to 2.0 h.", "PBEsol+U single point (76 atoms, 15 k-points, spin-polarised): 18 s on 16 vCPUs (Intel Xeon).", "PBEsol+U relaxation, 2 runs (76 atoms, spin-polarised): 33 s (15 k-points, 14 steps) and 83 s (48 k-points, 2 steps) on 16 vCPUs.", "PBEsol+U single point with band energies, 2 runs (76 atoms, 48 k-points, spin-polarised): 44 s (bands at 10 k-points) and 71 s (bands at 38 k-points) on 16 vCPUs (Intel Xeon).", "PBEsol+U DFPT permittivity and Born charges with their ground state (76 atoms, 24 k-points, further k-points of its own for the field's response, spin-polarised): 8.5 min on 16 vCPUs (Intel Xeon).", "phono3py and FourPhonon, phonon Boltzmann transport with three-phonon scattering and randomly sampled four-phonon processes, after a fit of force constants to given forces (76 atoms, 90 three-phonon q-points): 75 min on 32 vCPUs (Intel Xeon).", "Together these used 75 vCPU-hours."]}}